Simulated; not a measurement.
{"formula": "Fe2TeSe3", "space_group": "Pm", "property": "band gap", "method": {"name": "HSE06, without phonons or spin–orbit coupling", "program": "dft", "known_error": "In our tests HSE06 left no gap in two magnets that are measured to have one of about 1 eV or more."}, "notes": ["The calculation keeps the crystal's symmetry, so it could miss a gap that needs orbitals or charges to order, or atoms to pair.", "The remaining notes are on the crystal's structure and ground state.", "Without a U, r²SCAN can turn an insulating sulfide or selenide with moments into a metal, as r²SCAN did GaV₄S₈ in our tests, though most such metals had no gap in HSE06 either.", "r²SCAN can give a metal moments that are too large, or that the real one lacks, and can choose the wrong order."], "caution": "The crystal's structure or ground state is in some doubt; see the notes after the results.", "values": {"band_gap_eV": 0.0}, "structure": {"cell": {"a": 5.263, "b": 3.811, "c": 6.289, "beta": 91.17}, "sites": [["Fe", "1a", 0, 0, 0], ["Fe", "1b", 0.4815, 0.5, 0.5197], ["Te", "1a", 0.8003, 0, 0.3798], ["Se", "1a", 0.1912, 0, 0.639], ["Se", "1b", 0.3043, 0.5, 0.1281], ["Se", "1b", 0.6822, 0.5, 0.8848]], "relaxed_in": "r²SCAN", "starting_structure": "a calculated one from the Open Quantum Materials Database"}, "ground_state": {"method": "r²SCAN", "program": "dft", "energy_above_hull_meV_per_atom": 115, "band_gap_eV": 0.0, "band_gap_with_spin_orbit_eV": 0.0, "magnetic_order": "ferrimagnetic", "kind_of_order_is_decided_in_this_method": false}, "notes_on_the_results": {"notes": ["Neither spin has a gap at the Fermi level in HSE06.", "The remaining notes are on the crystal's structure and ground state.", "The magnetic order is undecided, since the lowest states are too close to rank with confidence. Its opposed Fe moments are equal, as in an antiferromagnet, and it counts as ferrimagnetic only because no symmetry relates their sites."]}, "run_times": {"this_property": ["HSE06 single point with band energies, 2 runs (6 atoms, 144 k-points, bands at 8 k-points, spin-polarised): 75 to 84 s each on 16 vCPUs (AMD EPYC).", "PBEsol+U single point, 2 runs (6 atoms, 24 k-points, spin-polarised): 8 to 9 s each on 4 vCPUs (AMD EPYC).", "PBEsol+U search for the lowest filling of the orbitals (6 atoms, 24 k-points, spin-polarised, light settings): 17 s on 4 vCPUs (AMD EPYC).", "Together these used 45 vCPU-minutes."]}}